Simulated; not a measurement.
{"formula": "NH4CdPO4·H2O", "space_group": "Pnma", "property": "refractive index and optical absorption", "method": {"name": "r²SCAN+rVV10 by independent particles, moved to HSE06's gap, without excitons, local fields, phonons or spin–orbit coupling", "program": "dft", "known_error": "In our tests on 54 crystals with direct gaps over 1.2 eV, it missed the refractive index measured below the gap by 3% on average, while Abbe numbers were about a quarter too high, and absorption near the edge was often only half the measured."}, "notes": ["Local fields would lower the index and the absorption most for light polarised perpendicular to its layers. In our tests on four layered semiconductors, that index less the one within the layers was 0.2 to 0.6 too high, so a large birefringence may be half the real one, and a small one many times too small or of the wrong sign.", "The remaining notes are on the crystal's structure and ground state.", "The gap in r²SCAN+rVV10 is typically 20 to 30% too narrow, by our tests."], "structure": {"cell": {"a": 17.821, "b": 5.782, "c": 4.915}, "sites": [["N", "4c", 0.0131, 0.25, 0.247], ["H", "4c", 0.4816, 0.25, 0.0735], ["H", "4c", 0.4791, 0.25, 0.4261], ["H", "8d", 0.0456, 0.1034, 0.2451], ["H", "8d", 0.1479, 0.1161, 0.8212], ["Cd", "4c", 0.235, 0.25, 0.3682], ["P", "4c", 0.3547, 0.25, 0.79], ["O", "4c", 0.1412, 0.25, 0.7015], ["O", "4c", 0.335, 0.25, 0.0905], ["O", "4c", 0.4404, 0.25, 0.7521], ["O", "8d", 0.1796, 0.5356, 0.141]], "relaxed_in": "r²SCAN+rVV10", "starting_structure": "a calculated one from the Materials Project"}, "values": {"refractive_index_at_long_wavelengths": 1.61, "electronic_permittivity": 2.6, "refractive_index_at_589_nm": 1.63, "refractive_index_at_589_nm_by_polarisation": {"along a": 1.62, "along b": 1.62, "along c": 1.64}, "birefringence_at_long_wavelengths": 0.016, "birefringence_at_589_nm": 0.016, "abbe_number": 68, "onset_of_direct_absorption_at_1_per_μm_eV": 6.65, "onset_above_band_gap_eV": 1.38, "onset_of_direct_absorption_at_10_per_μm_eV": 7.16, "direct_absorption_at_589_nm_per_μm": 0, "efficiency_of_an_ideal_solar_cell_0.5_μm_thick_by_direct_absorption_percent": 0.0}, "ground_state": {"method": "r²SCAN+rVV10", "program": "dft", "energy_above_hull_meV_per_atom": 0, "magnetic_order": "none"}, "notes_on_the_results": {"notes": ["Every transition is moved up by 1.24 eV, which makes the least direct gap 5.30 eV, as in HSE06. The band gap in HSE06 is 5.27 eV, and without phonons nothing is absorbed between the two.", "The transition across r²SCAN+rVV10's least direct gap, at Γ, is forbidden or nearly so: its Kane energy 2|p|²/m is under 0.01 eV. The first transition at that point whose mean Kane energy is 1 eV or more lies 1.44 eV higher.", "Direct absorption that is under 1 per μm, but can still matter in a thick piece, begins at the least direct gap of 5.30 eV.", "Some polarisation reaches 1 per μm at 6.47 eV, and at 6.71 eV all of them do, a spread of 0.24 eV. By axis, it is first reached at 6.64 eV along a, 6.47 eV along b and 6.71 eV along c.", "Up to 12 eV, the mean ε₂, smoothed by 0.1 eV, has a peak of 1.2 at 8.1 eV.", "The onsets share the error of HSE06's gap. In our tests on crystals other than halides to which it gave 4 to 6 eV, HSE06 missed 14 measured band gaps by 0.4 eV on average, nearly always too narrow, and 28 edges of absorption by as much, either way."]}, "run_times": {"this_property": ["HSE06 single point with band energies (56 atoms, 12 k-points, bands at 7 k-points): 46 s on 16 vCPUs (AMD EPYC).", "r²SCAN+rVV10 single point with independent-particle optics, 2 runs (56 atoms, 40 k-points): 29 s (1 k-point for the optics, 82 empty bands) and 4.9 min (128 empty bands, k·p interpolation between the k-points) on 16 vCPUs (AMD EPYC).", "Together these used 98 vCPU-minutes."]}}